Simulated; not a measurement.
{"title": "On bare α-Fe₂O₃(01-12), one Fe atom takes 3 hfac", "sort": "removal by an acid", "process": "A model of a step in thermal atomic layer etching. Materials and reagents are varied systematically, so this pair needn't be a known or workable etch.", "surface": "bare α-Fe₂O₃(01-12). The reacting atom is one of the top Fe atoms, chosen for its low coordination. It starts with 5 O as neighbours.", "notation": "Each energy is that of its equation's right side less the left, so it's negative where energy is released. What isn't in square brackets is a gas. hfac is hexafluoroacetylacetonate.", "series": [{"series": "On oxides, a metal atom takes 3 hfac", "what_changes": "the surface", "here": "bare α-Fe₂O₃(01-12)"}, {"series": "On bare α-Fe₂O₃(01-12), one Fe atom takes 3 of an anionic ligand", "what_changes": "the ligand", "here": "hfac"}, {"series": "On bare α-Fe₂O₃(01-12), one Fe atom takes one hfac after another", "what_changes": "their number", "here": 3}, {"series": "On oxides, a metal atom takes as many hfac as its valence", "what_changes": "the surface", "here": "bare α-Fe₂O₃(01-12)"}], "method": {"slab": "The slab was cut from the crystal, at r²SCAN+rVV10's lattice, as a stoichiometric and nonpolar one whose ending the learned potential PET-MAD chose. Both its sides were relaxed in r²SCAN+rVV10 before its lowest atoms were held. Its ions start in high spin, in an antiferromagnetic order. The searches for lower electronic states keep that order, and no Hubbard U is used. For this record DFT relaxed all but the 50 held atoms of the slab's 150 (Fe₆₀O₉₀), in a periodic cell of 11.36 by 11.91 Å at 86° (1.35 nm²) that is 30 Å high.", "dft": "Plane-wave PAW DFT in our DFT code, with a cutoff of 570 eV (around which the plane waves fade out), the Γ point alone, Gaussian smearing of 0.02 eV and a dipole correction. Each gas is one molecule in a box, at the same cutoff. Structures were converged on r²SCAN+rVV10's own forces, to 0.03 eV/Å unless a doubt says otherwise, by our optimiser, in which a learned potential only chooses the next point. Each energy is then a single point with a search for lower electronic states, magnetic ones included. The values in HSE06-D3(BJ), rev-vdW-DF2, RPBE and ωB97M-V are such single points on r²SCAN+rVV10's structures, and not those methods' own minima or saddles. RPBE has no dispersion term, so can put a state that dispersion binds, as it does a large adsorbed molecule, far too high.", "search": "Each changed surface was searched with the potential PET-MAD-S 1.6, learned from r²SCAN without spin, with D3(BJ) added, in 480 to 912 relaxations from random starts, short hot dynamics, ligands placed anew, hops of anions and hops of protons. That potential was shown Ga in place of Fe. The lowest forms were then annealed and ranked again by a second learned potential, for further starts. Only forms in which every ligand is whole and bonded to the reacting atom, and no other metal atom has moved by over 1.6 Å, were counted. Those counts include a deeper search, from new starts and with more moves of anions, for the surface with 2 hfac on its Fe atom and 2 H on its O atoms, the surface with 3 hfac on its Fe atom and 3 H on its O atoms and the surface without its Fe atom and with 3 H in its place. The vacancy was also searched without the limit on moves, which gained 0.1 eV at most. More starts were then made from these states' forms and their relatives' (with other ligands, or more or fewer, on this slab or a like one), and most were first relaxed and ranked with a second learned potential. Such a start led DFT to the given form of [the surface with 2 hfac on its Fe atom and 2 H on its O atoms]. This record's counts and times leave out that ranking, and the starts that weren't kept. Molecules' shapes and spins were searched with the learned potential OrbMol-v2. DFT relaxed the lowest one or few of each, and its own lowest is given. A lower form may exist.", "crystal": "The bulk crystal is Fe₂O₃ in the space group R-3c, relaxed in r²SCAN+rVV10, with a 5×5×5 mesh of k-points. It starts as an antiferromagnet, and its largest moment in μB ends at 4.1 in HSE06-D3(BJ), 3.5 in RPBE, 3.5 in rev-vdW-DF2, 3.9 in r²SCAN+rVV10 and 4.2 in ωB97M-V."}, "known_errors": ["This sort missed our check against whether acetylacetone etches oxide powders continuously, a little or not at all, which tests only an order. Over 9 cases, the energy of an atom's whole removal from one flat face in r²SCAN+rVV10 put 7 of 20 like pairs (35%) in the measured order, where the mark was 75% and chance gives 50%. So these energies alone don't tell which oxides an acid etches. No other acid was tested. Split afterwards, 4 of 6 pairs of one valence were right, but only 3 of the other 14. The likely reason is that these energies lack the entropy of the gas that is used up, and so favour a metal that takes more ligands.", "A search with twice the effort and another seed led DFT to a form of one of the changed surfaces over 0.1 eV lower in 11 of 46 repeated cases (by up to 1.33 eV). Those repeats were made without any deeper search. On halides, slabs with 1.5 to 2.1 times the atoms changed 12 cases' energies by 0.076 eV on average (2.1% of their mean size), and by at most 0.22. VASP, on the same structures and where it found the same total moments, changed 26 cases' energies by 0.035 eV on average (1.3% of their mean size), and by at most 0.18. A finer k-mesh changed 24 cases' energies by 0.007 eV on average (0.2% of their mean size), and by at most 0.08.", "With two or more ligands on the atom, one search alone can miss a far lower form. ", "Molecules and crystals passed our check of the changes between like cases, against measured or tabulated enthalpies, which include the vibrations that these energies lack. r²SCAN+rVV10's mean errors, with their shares of the enthalpies' mean size, were 0.17 eV (5%) for 19 sublimations of halides, 0.10 eV (9%) for 13 gaseous dimers and adducts, 0.31 eV (33%) for 9 gas reactions that each exchange two to four F for Cl (half of it from InF₃ alone) and 0.33 eV (35%) for 4 reactions that form gaseous acetylacetonates. In the first two groups its values mostly lie above the enthalpies. On r²SCAN+rVV10's structures the four shares were 4, 8, 50 and 52% in HSE06-D3(BJ); 11, 10, 39 and 46% in rev-vdW-DF2; 43, 42, 41 and 53% in RPBE; 4, 5, 35 and 24% in ωB97M-V.", "Energies are electronic ones, extrapolated to no smearing, with no zero-point, thermal or entropy terms and no spin–orbit coupling. They hold for this slab and coverage, and the slab's size wasn't varied for this case.", "These are differences between minima. No barrier was calculated, nor any decomposition of the ligands, and each gas is the one written molecule, though some would condense or form larger ones."], "doubts": ["Some of these results are doubtful; see the notes after them."], "values": [{"quantity": "energy to take up the last ligand from its acid", "definition": "[the surface with 2 hfac on its Fe atom and 2 H on its O atoms] + Hhfac → [the surface with 3 hfac on its Fe atom and 3 H on its O atoms]", "eV": {"r²SCAN+rVV10": -1.72, "HSE06-D3(BJ)": -1.34, "rev-vdW-DF2": -1.07, "RPBE": 0.65}, "agreement": "The 3 methods with dispersion agree on the sign, and span 0.65 eV, or 38% of r²SCAN+rVV10's value. RPBE, without dispersion, has the opposite sign to r²SCAN+rVV10."}, {"quantity": "energy for the atom to leave with its ligands", "definition": "[the surface with 3 hfac on its Fe atom and 3 H on its O atoms] → [the surface without its Fe atom and with 3 H in its place] + Fe(hfac)₃", "eV": {"r²SCAN+rVV10": 3.73, "HSE06-D3(BJ)": 3.04, "rev-vdW-DF2": 2.42, "RPBE": -1.36}, "agreement": "The 3 methods with dispersion agree on the sign, and span 1.31 eV, or 35% of r²SCAN+rVV10's value. RPBE, without dispersion, has the opposite sign to r²SCAN+rVV10."}, {"quantity": "energy of the whole removal from this site", "definition": "[the starting surface] + 3 Hhfac → [the surface without its Fe atom and with 3 H in its place] + Fe(hfac)₃", "eV": {"r²SCAN+rVV10": -1.91, "HSE06-D3(BJ)": -1.92, "rev-vdW-DF2": -1.14, "RPBE": -0.67, "ωB97M-V": -2.17}, "agreement": "The 4 methods with dispersion agree on the sign, and span 1.03 eV, or 54% of r²SCAN+rVV10's value. RPBE, without dispersion, has the same sign as r²SCAN+rVV10."}, {"quantity": "energy of the whole removal from the bulk crystal", "definition": "[one Fe atom's share of the bulk crystal] + 3 Hhfac → Fe(hfac)₃ + 1.5 H₂O", "eV": {"r²SCAN+rVV10": -0.22, "HSE06-D3(BJ)": -0.26, "rev-vdW-DF2": 0.04, "RPBE": -0.17, "ωB97M-V": -0.3}, "agreement": "The 4 methods with dispersion disagree on the sign, and span 0.34 eV, or 155% of r²SCAN+rVV10's value. RPBE, without dispersion, has the same sign as r²SCAN+rVV10."}], "notes": ["In the search for the surface with 2 hfac on its Fe atom and 2 H on its O atoms, the learned potential met a form 0.76 eV below the given one, in which a ligand was no longer bonded to the reacting atom, and which DFT didn't calculate. That form was passed over, so the state may be metastable.", "With 2 hfac, the Fe atom has moved 2.1 Å from its site, and is already partly removed.", "In the search for the surface with 3 hfac on its Fe atom and 3 H on its O atoms, the learned potential met a form 0.55 eV below its own lowest, in which a ligand was no longer bonded to the reacting atom, and which DFT didn't calculate. That form was passed over, so the state may be metastable.", "With 3 hfac, the Fe atom has moved 2.2 Å from its site, and is already partly removed.", "For Fe(hfac)₃, a form whose total moment is 4 μB smaller lies only 0.07 eV higher in r²SCAN+rVV10. The other methods didn't calculate it.", "HSE06-D3(BJ)'s values are less sure, since the program warned of the starting surface, the surface with 2 hfac on its Fe atom and 2 H on its O atoms, the surface with 3 hfac on its Fe atom and 3 H on its O atoms, the surface without its Fe atom and with 3 H in its place and Fe(hfac)₃ (dispersion reference change).", "D3's coefficients for Fe switch near these structures, by a step of about 0.18 eV for each such atom, so HSE06-D3(BJ)'s values, and any that build on them, are less sure."], "states": {"about": "All of these are r²SCAN+rVV10's, unless a key names another method. An atom's number is its place in the cell, and a bonded neighbour is any atom within about 1.3 times the sum of the covalent radii. Atoms' moments are Hirshfeld's. A slab's gap and edges are those of the whole thin slab at its k-points, surface states and underside included, so they aren't the material's own. Where a molecule has no bound empty level, its LUMO is a state of its box. The dipole is the whole cell's, and is positive where its positive end is on top. Numbers differ from state to state. Positions are those of the reacting atom, its ligands and their bonded neighbours, or of the atoms around a vacancy, with the vacuum along +z.", "each": [{"state": "the starting surface", "formula": "Fe₆₀O₉₀", "bonded_neighbours_Å": {"Fe35": "O137 1.84, O134 1.89, O103 1.97, O101 1.98, O102 2.18"}, "bonds_that_tie_it_to_the_surface_Å": {"Fe35": [1.84, 1.89, 1.97, 1.98, 2.18]}, "bader_charges_e": {"Fe35": 1.76}, "moments_muB": {"cell": 0.0, "Fe35": -3.85, "sizes on the other Fe": "3.85 to 3.90"}, "gap_eV": {"r²SCAN+rVV10": 1.35, "HSE06-D3(BJ)": 3.24}, "band_edges_from_the_vacuum_eV": {"r²SCAN+rVV10": {"highest_filled": -5.79, "lowest_empty": -4.45}, "HSE06-D3(BJ)": {"highest_filled": -6.78, "lowest_empty": -3.55}}, "dipole_e_Å": 0.01, "positions_Å": "Fe35 8.18 10.28 15.08; O101 9.91 11.05 14.50; O102 9.13 8.40 14.50; O103 7.46 10.23 13.24; O134 6.82 9.03 15.50; O137 7.30 11.84 15.50"}, {"state": "the surface with 2 hfac on its Fe atom and 2 H on its O atoms", "formula": "Fe₆₀C₁₀H₄O₉₄F₁₂", "other_starts_relaxed_by_dft_lie_higher_by_eV": [0.31, 0.31, 0.32, 0.34, 0.47], "bonded_neighbours_Å": {"Fe35": "O137 1.87, O101 1.96, O135 2.02, O167 2.03, O179 2.07", "H151": "O134 0.97", "H152": "O133 0.97"}, "bonds_that_tie_it_to_the_surface_Å": {"Fe35": [1.87, 1.96, 2.02]}, "ligands'_bonds_to_metal_atoms_Å": ["hfac: O153–Fe33 2.08, O153–Fe35 2.31, O165–Fe38 1.99", "hfac: O167–Fe35 2.03, O179–Fe35 2.07"], "rise_from_its_starting_place_Å": 1.14, "bader_charges_e": {"Fe35": 1.85, "O153": -1.26, "O165": -1.22, "O167": -1.19, "O179": -1.2, "sum over the ligands": -1.54}, "moments_muB": {"cell": 0.0, "Fe35": -4.01, "sizes on the other Fe": "3.84 to 3.95"}, "gap_eV": {"r²SCAN+rVV10": 1.21, "HSE06-D3(BJ)": 2.81}, "dipole_e_Å": -0.02}, {"state": "the surface with 3 hfac on its Fe atom and 3 H on its O atoms", "formula": "Fe₆₀C₁₅H₆O₉₆F₁₈", "other_starts_relaxed_by_dft_lie_higher_by_eV": [0.0, 0.05, 0.48, 0.48, 0.81, 0.81, 0.92], "bonded_neighbours_Å": {"Fe35": "O101 1.95, O135 1.98, O137 1.99, O182 2.02, O177 2.04, O163 2.18", "H179": "O134 0.97", "H180": "O133 0.97", "H181": "O137 1.00"}, "bonds_that_tie_it_to_the_surface_Å": {"Fe35": [1.95, 1.98, 1.99]}, "ligands'_bonds_to_metal_atoms_Å": ["hfac: O151–Fe38 2.00, O163–Fe33 2.11, O163–Fe35 2.18", "hfac: O165–Fe39 1.99, O177–Fe35 2.04", "hfac: O182–Fe35 2.02"], "rise_from_its_starting_place_Å": 1.26, "bader_charges_e": {"Fe35": 1.9, "O151": -1.22, "O163": -1.26, "O165": -1.22, "O177": -1.22, "O182": -1.23, "O194": -1.19, "sum over the ligands": -2.32}, "moments_muB": {"cell": 0.0, "Fe35": -4.06, "sizes on the other Fe": "3.84 to 3.95"}, "gap_eV": {"r²SCAN+rVV10": 0.91, "HSE06-D3(BJ)": 2.5}, "band_edges_from_the_vacuum_eV": {"r²SCAN+rVV10": {"highest_filled": -5.87, "lowest_empty": -4.95}, "HSE06-D3(BJ)": {"highest_filled": -6.83, "lowest_empty": -4.34}}, "dipole_e_Å": -0.08, "positions_Å": "Fe33 12.04 11.47 15.10; Fe35 9.23 11.80 16.34; Fe38 10.87 15.00 15.22; Fe39 7.43 13.88 15.21; Fe56 6.41 17.44 15.05; O101 10.03 11.21 14.66; O133 11.70 9.40 15.57; O134 6.71 8.90 15.60; O135 9.32 13.62 15.57; O137 7.36 11.82 15.68; O151 11.64 14.70 17.04; C152 12.61 14.36 17.74; C153 13.53 15.51 18.21; F154 14.75 15.09 18.52; F155 13.65 16.47 17.25; F156 13.00 16.10 19.28; C157 12.85 13.10 18.32; C158 12.12 11.98 18.02; C159 12.31 10.73 18.89; F160 11.11 10.31 19.33; F161 12.86 9.74 18.18; F162 13.08 10.96 19.96; O163 11.30 11.82 17.04; H164 13.61 13.03 19.07; O165 7.03 14.45 17.07; C166 7.46 15.04 18.09; C167 6.98 16.50 18.24; F168 7.53 17.14 19.28; F169 7.35 17.20 17.13; F170 5.66 16.58 18.35; C171 8.23 14.53 19.13; C172 8.74 13.23 19.17; C173 9.30 12.75 20.53; F174 10.65 12.82 20.51; F175 8.95 11.49 20.76; F176 8.88 13.50 21.55; O177 8.82 12.39 18.25; H178 8.37 15.14 20.00; H179 7.16 9.76 15.68; H180 11.05 9.28 16.28; H181 6.80 11.60 16.48; O182 9.00 9.93 17.08; C183 8.51 9.23 18.01; C184 9.29 7.92 18.24; F185 9.17 7.41 19.46; F186 10.59 8.04 17.95; F187 8.79 6.97 17.37; C188 7.38 9.38 18.79; C189 6.31 10.29 18.66; C190 5.17 10.13 19.69; F191 5.55 9.53 20.83; F192 4.19 9.39 19.14; F193 4.65 11.32 20.01; O194 6.08 11.15 17.80; H195 7.27 8.65 19.58"}, {"state": "Hhfac", "formula": "C₅H₂O₂F₆", "bonded_neighbours_Å": {"H1": "O14 1.01"}, "bader_charges_e": {"H1": 0.65, "O14": -1.16}}, {"state": "the surface without its Fe atom and with 3 H in its place", "formula": "Fe₅₉H₃O₉₀", "other_starts_relaxed_by_dft_lie_higher_by_eV": [0.16, 0.17, 0.31], "bonded_neighbours_Å": {"H150": "O136 0.97", "H151": "O132 0.97", "H152": "O133 0.97", "O136": "H150 0.97, Fe38 2.00, Fe51 2.09", "O102": "Fe51 1.85, Fe23 1.88, Fe29 2.02", "O133": "H152 0.97, Fe52 1.89, Fe29 2.14", "O100": "Fe36 1.88, Fe34 1.93, Fe33 2.01", "O101": "Fe34 1.85, Fe35 1.92, Fe29 1.96", "Fe34": "O101 1.85, O71 1.90, O100 1.93, O129 2.06", "Fe13": "O123 1.89, O111 1.91, O95 1.95, O126 2.06, O130 2.17"}, "moments_muB": {"cell": 5.0, "sizes on the other Fe": "3.82 to 3.96"}, "gap_eV": {"r²SCAN+rVV10": 1.25, "HSE06-D3(BJ)": 3.11}, "dipole_e_Å": 0.09, "positions_Å": "Fe13 11.66 5.63 13.66; Fe34 10.47 9.38 13.70; O100 10.09 11.10 14.50; O101 9.18 8.32 14.50; O102 7.42 10.14 13.22; O132 11.76 9.44 15.72; O133 6.67 8.96 15.66; O136 7.33 11.80 15.55; H150 8.23 11.44 15.49; H151 10.99 9.27 16.28; H152 6.98 9.87 15.79"}, {"state": "Fe(hfac)₃", "formula": "FeC₁₅H₃O₆F₁₈", "other_starts_relaxed_by_dft_lie_higher_by_eV": [0.0, 0.07], "bonded_neighbours_Å": {"Fe1": "O28 1.99, O16 1.99, O30 2.00, O2 2.00, O42 2.02, O14 2.02"}, "bader_charges_e": {"Fe1": 1.94, "O2": -1.18, "O14": -1.18, "O16": -1.18, "O28": -1.18, "O30": -1.18, "O42": -1.18}, "moments_muB": {"molecule": 5.0, "Fe1": 4.1, "O2": 0.12, "O16": 0.12, "O30": 0.12}, "homo_lumo_gap_eV": {"r²SCAN+rVV10": 1.64, "HSE06-D3(BJ)": 3.11}, "positions_Å": "Fe1 10.05 10.87 11.20; O2 10.49 10.89 9.25; C3 10.25 9.99 8.41; C4 11.01 10.16 7.09; F5 10.66 11.32 6.51; F6 12.33 10.18 7.32; F7 10.76 9.17 6.22; C8 9.38 8.91 8.57; C9 8.61 8.79 9.72; C10 7.63 7.61 9.85; F11 7.61 6.84 8.76; F12 8.01 6.85 10.89; F13 6.39 8.05 10.09; O14 8.60 9.56 10.72; H15 9.28 8.19 7.77; O16 8.81 12.42 11.11; C17 9.06 13.65 11.23; C18 7.83 14.55 11.07; F19 7.28 14.36 9.86; F20 6.92 14.24 12.00; F21 8.12 15.85 11.19; C22 10.31 14.23 11.47; C23 11.44 13.43 11.62; C24 12.80 14.10 11.90; F25 12.71 15.43 11.97; F26 13.30 13.65 13.05; F27 13.66 13.79 10.92; O28 11.50 12.18 11.56; H29 10.39 15.30 11.54; O30 9.58 10.57 13.12; C31 9.68 9.49 13.76; C32 8.93 9.50 15.10; F33 9.43 10.46 15.89; F34 9.04 8.33 15.75; F35 7.64 9.75 14.90; C36 10.39 8.35 13.38; C37 11.16 8.35 12.22; C38 11.96 7.10 11.84; F39 11.87 6.13 12.76; F40 13.25 7.40 11.67; F41 11.49 6.61 10.68; O42 11.29 9.30 11.39; H43 10.39 7.48 14.01"}, {"state": "H₂O", "formula": "H₂O", "bonded_neighbours_Å": {"H1": "O2 0.96"}, "bader_charges_e": {"H1": 0.57, "O2": -1.14}}]}, "notes_on_the_results": {"doubts": ["In the surface with 2 hfac on its Fe atom and 2 H on its O atoms the ligands come within 3.0 Å of their periodic images, so its energy is that of a crowded layer.", "In the surface with 3 hfac on its Fe atom and 3 H on its O atoms the ligands come within 2.7 Å of their periodic images, so its energy is that of a crowded layer."]}, "run_times": ["r²SCAN+rVV10 relaxation in our DFT code, with the learned potential PET-MAD choosing the steps, 26 runs (150 to 195 atoms): 288 to 3,403 s each on 16 vCPUs (AMD EPYC, AMD EPYC 9755, Intel Xeon).", "r²SCAN+rVV10 single point in our DFT code, with a search for lower electronic states, 23 runs (150 to 195 atoms): 228 to 1,128 s each on 16 vCPUs (AMD EPYC, AMD EPYC 9755, Intel Xeon, Intel Xeon 6975P-C, Intel Xeon Platinum 8259CL).", "search for low forms with the learned potential PET-MAD and D3(BJ), 9 runs (152 to 195 atoms): 2,213 to 10,370 s each on 16 vCPUs (AMD EPYC, Intel Xeon).", "search for low forms with the learned potential PET-MAD and D3(BJ) (150 atoms): 2,858 s on 32 vCPUs (AMD EPYC).", "rev-vdW-DF2 single point in our DFT code, with a search for lower electronic states, 5 runs (150 to 195 atoms): 80 to 355 s each on 16 vCPUs (AMD EPYC, AMD EPYC 9755, Intel Xeon 6975P-C).", "RPBE single point in our DFT code, with a search for lower electronic states, 5 runs (150 to 195 atoms): 70 to 515 s each on 16 vCPUs (AMD EPYC, AMD EPYC 9755, Intel Xeon).", "HSE06-D3(BJ) single point in our DFT code, with a search for lower electronic states, 3 runs (150 to 152 atoms): 29 to 37 s each on one H200.", "ωB97M-V single point in our DFT code, with a search for lower electronic states, 2 runs (150 to 180 atoms): 61 to 116 s each on one H100.", "anneals by molecular dynamics, and relaxations with a learned potential, and not DFT, 4 runs (152 to 195 atoms): 50 to 147 s each on one shared H100.", "HSE06-D3(BJ) single point in our DFT code, with a search for lower electronic states, 2 runs (180 to 195 atoms): 30 to 35 s each on one H100.", "search for a molecule's low forms with the learned potential OrbMol-v2, 3 runs (3 to 43 atoms): 8 to 1,249 s each on 8 vCPUs (AMD EPYC).", "r²SCAN+rVV10 relaxation of a molecule in our DFT code, with the learned potential OrbMol-v2 choosing the steps, 5 runs (3 to 43 atoms): 14 to 2,833 s each on 16 vCPUs (AMD EPYC, Intel Xeon).", "r²SCAN+rVV10 single point of a molecule in our DFT code, with a search for lower electronic states, 4 runs (15 to 43 atoms): 29 to 823 s each on 16 vCPUs (AMD EPYC, AMD EPYC 9755, Intel Xeon).", "rev-vdW-DF2 single point of a molecule in our DFT code, with a search for lower electronic states, 2 runs (15 to 43 atoms): 20 to 231 s each on 16 vCPUs (AMD EPYC, Intel Xeon 6975P-C).", "RPBE single point of a molecule in our DFT code, with a search for lower electronic states, 2 runs (15 to 43 atoms): 13 to 181 s each on 16 vCPUs (AMD EPYC, AMD EPYC 9755).", "HSE06-D3(BJ) single point of a molecule in our DFT code, with a search for lower electronic states (15 atoms): 19 s on one H200.", "ωB97M-V single point of a molecule in our DFT code, with a search for lower electronic states (15 atoms): 22 s on one H200.", "ωB97M-V single point in our DFT code, with a search for lower electronic states, 2 runs (152 atoms): 75 to 91 s each on one H200.", "HSE06-D3(BJ) single point of a molecule in our DFT code, with a search for lower electronic states (43 atoms): 19 s on one H100.", "ωB97M-V single point of a molecule in our DFT code, with a search for lower electronic states (43 atoms): 42 s on one H100.", "r²SCAN+rVV10 single point of a molecule in our DFT code, with a search for lower electronic states (3 atoms): 32 s on 8 vCPUs (AMD EPYC).", "rev-vdW-DF2 single point of a molecule in our DFT code, with a search for lower electronic states (3 atoms): 18 s on 8 vCPUs (AMD EPYC).", "RPBE single point of a molecule in our DFT code, with a search for lower electronic states (3 atoms): 11 s on 8 vCPUs (AMD EPYC).", "HSE06-D3(BJ) single point of a molecule in our DFT code, with a search for lower electronic states (3 atoms): 20 s on 8 vCPUs (AMD EPYC).", "ωB97M-V single point of a molecule in our DFT code, with a search for lower electronic states (3 atoms): 66 s on 8 vCPUs (AMD EPYC).", "r²SCAN+rVV10 single point of the bulk crystal in our DFT code, with a search for lower electronic states (10 atoms): 24 s on 16 vCPUs (AMD EPYC).", "rev-vdW-DF2 single point of the bulk crystal in our DFT code, with a search for lower electronic states (10 atoms): 10 s on 16 vCPUs (AMD EPYC).", "RPBE single point of the bulk crystal in our DFT code, with a search for lower electronic states (10 atoms): 8 s on 16 vCPUs (AMD EPYC).", "HSE06-D3(BJ) single point of the bulk crystal in our DFT code, with a search for lower electronic states (10 atoms): 17 s on one H100.", "ωB97M-V single point of the bulk crystal in our DFT code, with a search for lower electronic states (10 atoms): 30 s on one H200."]}